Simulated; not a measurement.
{"formula": "ZrSe2S", "space_group": "P2_1/m", "property": "relaxed structure and formation energy", "method": {"name": "r²SCAN+rVV10", "program": "dft", "known_error": "On layered crystals in our tests, it missed measured formation enthalpies by 0.08 eV per atom and volumes by 1.9% on average. Its competing phases and elements may have used any of our builds. Put on one zero, their energies agreed within 0.13 meV per atom in nine of ten, but about one magnetic run in fifty ended in another state."}, "notes": ["A learned potential took the relaxation's first steps, and DFT finished it. No distortion of lower symmetry was looked for, except any that an order of spins or orbitals brings, so the crystal may be unstable against one.", "The hull is built from a list of measured and predicted phases of these elements, in the same method. Most of those were relaxed by a learned potential and then loosely by DFT, which in a few left the potential's cell as it was.", "In our tests the cohesive energies of 22 transition metals missed by 0.4 eV per atom on average, and a compound carries its elements' errors in proportion.", "A label such as Se1 counts that element's sites, in the structure's order.", "The formation energy is relative to ω-Zr (lower in r²SCAN+rVV10 than its usual form), trigonal Se and orthorhombic S₈.", "Our list of phases has no other structure of this formula, so none was compared."], "caution": "Some of these results are doubtful; see the notes after them.", "structure": {"cell": {"a": 5.288, "b": 3.709, "c": 9.36, "beta": 97.61}, "sites": [["Zr", "2e", 0.2167, 0.25, 0.3536], ["Se", "2e", 0.0512, 0.25, 0.8226], ["Se", "2e", 0.6108, 0.25, 0.8305], ["S", "2e", 0.7375, 0.25, 0.4497]], "relaxed_in": "r²SCAN+rVV10", "before_relaxation": {"source": "a calculated one from the Open Quantum Materials Database", "space_group": "P2_1/m", "cell": {"a": 5.318, "b": 3.73, "c": 9.59, "beta": 97.2}, "sites": [["Zr", "2e", 0.2182, 0.25, 0.3561], ["Se", "2e", 0.0482, 0.25, 0.8181], ["Se", "2e", 0.6041, 0.25, 0.8241], ["S", "2e", 0.7383, 0.25, 0.4505]]}}, "values": {"formation_energy_eV_per_atom": -1.33, "energy_above_hull_meV_per_atom": 0, "cohesive_energy_eV_per_atom": 4.95, "band_gap_eV": 0.79, "gap_is_direct": false, "least_direct_gap_eV": 0.89, "density_g_per_cm3": 5.13, "volume_Å3_per_atom": 22.75, "magnetic_order": "none", "dimensions_of_bonding": 2, "is_polar": false, "nearest_neighbours_Å": {"Se–Se": 2.34, "Zr–S": 2.6}, "neighbours": {"Zr": "4 S (2 at 2.60, 1 at 2.78 and 1 at 2.80 Å) and 4 Se (2 at 2.75 and 2 at 2.77 Å)", "Se1": "1 Se at 2.34 Å and 2 Zr at 2.75 Å", "Se2": "1 Se at 2.34 Å and 2 Zr at 2.77 Å", "S": "4 Zr (2 at 2.60, 1 at 2.78 and 1 at 2.80 Å)"}, "shortest_distances_of_other_pairs_Å": {"Zr–Zr": 3.71}, "lowest_mixture_of_other_formulas": [{"formula": "ZrSe3", "space_group": "P2_1/m", "share_of_atoms": 0.5, "formation_energy_eV_per_atom": -1.243, "structure_is_from": "the Materials Project"}, {"formula": "ZrSeS2", "space_group": "P2_1/m", "share_of_atoms": 0.5, "formation_energy_eV_per_atom": -1.389, "structure_is_from": "our own calculations"}], "energy_above_that_mixture_meV_per_atom": -14}, "notes_on_the_results": {"notes": ["Through its 4 Se and 4 S, Zr shares faces with 2 Zr, edges with 4 Zr, and corners with 2 Zr.", "The strongest bonds, judged by their lengths, form layers, and the shortest contact between those is Se–Se at 3.90 Å.", "No moments survive from a start with parallel spins.", "The band gap is indirect, from a point near k = (0.06, 0, 0.19) to the zone-boundary point k = (0.5, 0, 0). The least direct gap lies at the zone-boundary point k = (0.5, 0, 0). Here k is in the reciprocal axes of the conventional cell.", "At its size, the gap in r²SCAN+rVV10 is typically 20 to 40% too narrow, by our tests, and can be under half the real one."]}, "run_times": {"relaxation_and_ground_state": ["The learned potential PET-MAD, first guess at the structure, which DFT may not use (8 atoms): 16 s on 4 vCPUs (AMD EPYC).", "r²SCAN+rVV10 single point, 2 runs (8 atoms): 10 s (256 k-points) and 13 s (48 k-points, spin-polarised) on 4 vCPUs.", "r²SCAN+rVV10 relaxation (8 atoms, 120 k-points, 8 steps): 29 s on 4 vCPUs (Intel Xeon 6975P-C).", "r²SCAN+rVV10 relaxation (8 atoms, 210 k-points, 5 steps): 8 s on 16 vCPUs (AMD EPYC).", "r²SCAN+rVV10 single point with band energies, 3 runs (8 atoms, 48 k-points): from 5 s (bands at 10 k-points) to 9 s (bands at 114 k-points) on 4 vCPUs (AMD EPYC), summing to 21 s.", "Together these used 8.1 vCPU-minutes."]}}